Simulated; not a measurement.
{"material": "amorphous La₀.₉Ca₀.₁O₁.₂₄N₀.₁₄ on GaN", "family": "amorphous insulators on GaN and silicon carbide", "design": {"channel": "GaN", "host": "La", "guest": "Ca", "share": 0.1, "nitrogen": 0.1}, "what": "one periodic stack of partly crystallised La₀.₉Ca₀.₁O₁.₂₄N₀.₁₄ and GaN(0001), with two interfaces", "formula": "Ca4Ga120La36H18N126O58", "method": "Quenched from the melt with the learned potential PET-MAD, and partly relaxed in r²SCAN with the channel's inner planes held. The barriers use this stack's line-up, HSE06 edges for the channel, and dielectric-dependent PBE0 edges for the vibrating glass. The channel is two mirrored halves, whose backs are capped with hydrogen and face each other across a gap.", "check_against_measurements": {"summary": "Barriers for holes were compared with 18 photoemission values from three groups, mostly of simple oxides on GaN. A change of insulator within one group's values was 0.63 eV off, against 1.03 eV for predicting no change, but among the metal oxides alone it was hardly better than predicting no change. Barriers for electrons failed the same check (1.6 eV off, no better than no change), and oxynitrides, the interface's own dipole and the other properties are unchecked.", "properties": {"barrier for holes": {"bar": "missed, with an error in a change of 0.63 eV, where 0.5 was allowed and predicting no change gives 1.03", "least_change_taken_as_resolved": "0.65 eV"}}, "failed": {"barrier for electrons": "an error in a change of 1.63 eV, against a bar of 0.50 and 1.60 for predicting no change"}}, "known_limit": "Against 12 measured cases on GaN and SiC, ten of this method's conduction edges were within about 0.8 eV, as often high as low. MgO's was about 3 eV too low, and that of an oxide of Al and Ti 1.5 eV too high. So a change in the barrier for electrons between insulators was no better than predicting none.", "caveats": ["By our own rule, a cell is partly crystallised if its cations' strongest Bragg peak is over half a perfect crystal's. Glassy ones have 0.15 to 0.4 of it, and some lie between.", "The hybrid's gaps of these glasses can miss those of real films by about 2 eV either way. Silica's is 9.9 eV against a measured 8.9 (Afanas'ev and Stesmans, 2000), and MgO's barriers on GaN are 2.3 eV for holes and 0.1 for electrons, against a measured 1.2 and 2.8 (Supardan and colleagues, 2019)."], "against_photoemission": "This very pair wasn't compared. In the check's La₂O₃ on GaN, the barrier for holes is 0.97 eV below one group's measured value. Nitrogen moves the valence edge, and this design may miss by another amount.", "quench_ps": 13.8, "partly_crystallised": true, "strongest_bragg_peak_of_the_cations": 0.534, "barriers_ev": {"electrons": 1.219, "holes": -0.785}, "r2scan_gap_at_one_k_point_ev": 1.276, "largest_force_left_ev_angstrom": 0.096, "structure_from_learned_potential": {"lattice_angstrom": [[9.567, 5.524, 0.0], [-9.567, 5.524, 0.0], [0.0, 0.0, 49.521]], "sites_fractional": [["Ga", 0.0059, 0.5019, 0.5667], ["Ga", 0.1576, 0.8278, 0.568], ["Ga", 0.9938, 0.9933, 0.5598], ["Ga", 0.1655, 0.3242, 0.5672], ["Ga", 0.3538, 0.6621, 0.568], ["Ga", 0.3365, 0.1645, 0.5681], ["Ga", 0.5182, 0.4953, 0.5664], ["Ga", 0.6793, 0.8326, 0.5657], ["Ga", 0.4932, 0.9918, 0.5691], ["Ga", 0.6691, 0.3519, 0.5651], ["Ga", 0.8127, 0.648, 0.5659], ["Ga", 0.8238, 0.1644, 0.566], ["N", 0.1794, 0.6678, 0.556], ["N", 0.3274, 0.993, 0.5552], ["N", 0.1665, 0.1581, 0.554], ["N", 0.3394, 0.4897, 0.5552], ["N", 0.5098, 0.8358, 0.5547], ["N", 0.4935, 0.324, 0.5515], ["N", 0.6632, 0.6653, 0.5509], ["N", 0.8347, 0.0055, 0.5518], ["N", 0.6574, 0.1702, 0.5553], ["N", 0.8441, 0.5019, 0.5516], ["N", 0.9875, 0.8214, 0.5541], ["N", 0.9997, 0.3304, 0.5548], ["Ga", 0.1689, 0.6669, 0.5151], ["Ga", 0.3331, 0.9996, 0.5151], ["Ga", 0.1689, 0.1674, 0.5137], ["Ga", 0.3348, 0.499, 0.5148], ["Ga", 0.501, 0.834, 0.5147], ["Ga", 0.4988, 0.3322, 0.5131], ["Ga", 0.666, 0.6665, 0.5126], ["Ga", 0.832, 0.0007, 0.5126], ["Ga", 0.6642, 0.1671, 0.5148], ["Ga", 0.8349, 0.5001, 0.513], ["Ga", 0.9986, 0.8299, 0.5136], ["Ga", 0.9999, 0.3332, 0.5146], ["N", 0.0, 0.5, 0.5012], ["N", 0.1667, 0.8333, 0.5012], ["N", 0.0, 0.0, 0.5012], ["N", 0.1667, 0.3333, 0.5012], ["N", 0.3333, 0.6667, 0.5012], ["N", 0.3333, 0.1667, 0.5012], ["N", 0.5, 0.5, 0.5012], ["N", 0.6667, 0.8333, 0.5012], ["N", 0.5, 0.0, 0.5012], ["N", 0.6667, 0.3333, 0.5012], ["N", 0.8333, 0.6667, 0.5012], ["N", 0.8333, 0.1667, 0.5012], ["Ga", 0.0, 0.5, 0.4617], ["Ga", 0.1667, 0.8333, 0.4617], ["Ga", 0.0, 0.0, 0.4617], ["Ga", 0.1667, 0.3333, 0.4617], ["Ga", 0.3333, 0.6667, 0.4617], ["Ga", 0.3333, 0.1667, 0.4617], ["Ga", 0.5, 0.5, 0.4617], ["Ga", 0.6667, 0.8333, 0.4617], ["Ga", 0.5, 0.0, 0.4617], ["Ga", 0.6667, 0.3333, 0.4617], ["Ga", 0.8333, 0.6667, 0.4617], ["Ga", 0.8333, 0.1667, 0.4617], ["N", 0.1667, 0.6667, 0.4488], ["N", 0.3333, 1.0, 0.4488], ["N", 0.1667, 0.1667, 0.4488], ["N", 0.3333, 0.5, 0.4488], ["N", 0.5, 0.8333, 0.4488], ["N", 0.5, 0.3333, 0.4488], ["N", 0.6667, 0.6667, 0.4488], ["N", 0.8333, 1.0, 0.4488], ["N", 0.6667, 0.1667, 0.4488], ["N", 0.8333, 0.5, 0.4488], ["N", 0.0, 0.8333, 0.4488], ["N", 1.0, 0.3333, 0.4488], ["Ga", 0.1667, 0.6667, 0.4092], ["Ga", 0.3333, 1.0, 0.4092], ["Ga", 0.1667, 0.1667, 0.4092], ["Ga", 0.3333, 0.5, 0.4092], ["Ga", 0.5, 0.8333, 0.4092], ["Ga", 0.5, 0.3333, 0.4092], ["Ga", 0.6667, 0.6667, 0.4092], ["Ga", 0.8333, 1.0, 0.4092], ["Ga", 0.6667, 0.1667, 0.4092], ["Ga", 0.8333, 0.5, 0.4092], ["Ga", 0.0, 0.8333, 0.4092], ["Ga", 1.0, 0.3333, 0.4092], ["N", 0.0, 0.5, 0.3963], ["N", 0.1667, 0.8333, 0.3963], ["N", 0.0, 0.0, 0.3963], ["N", 0.1667, 0.3333, 0.3963], ["N", 0.3333, 0.6667, 0.3963], ["N", 0.3333, 0.1667, 0.3963], ["N", 0.5, 0.5, 0.3963], ["N", 0.6667, 0.8333, 0.3963], ["N", 0.5, 0.0, 0.3963], ["N", 0.6667, 0.3333, 0.3963], ["N", 0.8333, 0.6667, 0.3963], ["N", 0.8333, 0.1667, 0.3963], ["Ga", 0.0, 0.5, 0.3568], ["Ga", 0.1667, 0.8333, 0.3568], ["Ga", 0.0, 0.0, 0.3568], ["Ga", 0.1667, 0.3333, 0.3568], ["Ga", 0.3333, 0.6667, 0.3568], ["Ga", 0.3333, 0.1667, 0.3568], ["Ga", 0.5, 0.5, 0.3568], ["Ga", 0.6667, 0.8333, 0.3568], ["Ga", 0.5, 0.0, 0.3568], ["Ga", 0.6667, 0.3333, 0.3568], ["Ga", 0.8333, 0.6667, 0.3568], ["Ga", 0.8333, 0.1667, 0.3568], ["N", 0.1667, 0.6667, 0.3439], ["N", 0.3333, 1.0, 0.3439], ["N", 0.1667, 0.1667, 0.3439], ["N", 0.3333, 0.5, 0.3439], ["N", 0.5, 0.8333, 0.3439], ["N", 0.5, 0.3333, 0.3439], ["N", 0.6667, 0.6667, 0.3439], ["N", 0.8333, 1.0, 0.3439], ["N", 0.6667, 0.1667, 0.3439], ["N", 0.8333, 0.5, 0.3439], ["N", 0.0, 0.8333, 0.3439], ["N", 1.0, 0.3333, 0.3439], ["H", 0.3333, 1.0, 0.3233], ["H", 0.1667, 0.1667, 0.3233], ["H", 0.3333, 0.5, 0.3233], ["H", 0.5, 0.8333, 0.3233], ["H", 0.6667, 0.6667, 0.3233], ["H", 0.6667, 0.1667, 0.3233], ["H", 0.8333, 0.5, 0.3233], ["H", 0.0, 0.8333, 0.3233], ["H", 1.0, 0.3333, 0.3233], ["Ga", 0.9951, 0.4926, 0.9983], ["Ga", 0.146, 0.8234, 0.999], ["Ga", 0.0, 0.9991, 0.9998], ["Ga", 0.1634, 0.3299, 0.0001], ["Ga", 0.3371, 0.6678, 0.9982], ["Ga", 0.331, 0.174, 0.9996], ["Ga", 0.5085, 0.4992, 0.0099], ["Ga", 0.6688, 0.8281, 0.9994], ["Ga", 0.4921, 0.9948, 0.9975], ["Ga", 0.6666, 0.3305, 0.9979], ["Ga", 0.8622, 0.6721, 0.0005], ["Ga", 0.8311, 0.1643, 0.0072], ["N", 0.1672, 0.6617, 0.0115], ["N", 0.3245, 0.9968, 0.01], ["N", 0.1641, 0.1666, 0.0134], ["N", 0.3375, 0.4997, 0.0124], ["N", 0.5022, 0.8332, 0.0117], ["N", 0.5038, 0.3293, 0.0144], ["N", 0.6797, 0.6662, 0.0124], ["N", 0.8312, 0.9971, 0.0129], ["N", 0.6608, 0.1612, 0.0121], ["N", 0.8314, 0.4929, 0.0128], ["N", 0.0004, 0.8428, 0.0168], ["N", 0.9991, 0.3309, 0.014], ["Ga", 0.1666, 0.6663, 0.0516], ["Ga", 0.3311, 0.9987, 0.0511], ["Ga", 0.166, 0.1659, 0.0525], ["Ga", 0.3312, 0.5004, 0.0531], ["Ga", 0.5, 0.8337, 0.0517], ["Ga", 0.5004, 0.3298, 0.0538], ["Ga", 0.6719, 0.67, 0.0532], ["Ga", 0.834, 0.9983, 0.0531], ["Ga", 0.6639, 0.1658, 0.0527], ["Ga", 0.833, 0.4988, 0.0522], ["Ga", 0.0008, 0.8348, 0.0543], ["Ga", 0.0013, 0.335, 0.0534], ["N", 0.0, 0.5, 0.0654], ["N", 0.1667, 0.8333, 0.0654], ["N", 0.0, 0.0, 0.0654], ["N", 0.1667, 0.3333, 0.0654], ["N", 0.3333, 0.6667, 0.0654], ["N", 0.3333, 0.1667, 0.0654], ["N", 0.5, 0.5, 0.0654], ["N", 0.6667, 0.8333, 0.0654], ["N", 0.5, 0.0, 0.0654], ["N", 0.6667, 0.3333, 0.0654], ["N", 0.8333, 0.6667, 0.0654], ["N", 0.8333, 0.1667, 0.0654], ["Ga", 0.0, 0.5, 0.1049], ["Ga", 0.1667, 0.8333, 0.1049], ["Ga", 0.0, 0.0, 0.1049], ["Ga", 0.1667, 0.3333, 0.1049], ["Ga", 0.3333, 0.6667, 0.1049], ["Ga", 0.3333, 0.1667, 0.1049], ["Ga", 0.5, 0.5, 0.1049], ["Ga", 0.6667, 0.8333, 0.1049], ["Ga", 0.5, 0.0, 0.1049], ["Ga", 0.6667, 0.3333, 0.1049], ["Ga", 0.8333, 0.6667, 0.1049], ["Ga", 0.8333, 0.1667, 0.1049], ["N", 0.1667, 0.6667, 0.1178], ["N", 0.3333, 1.0, 0.1178], ["N", 0.1667, 0.1667, 0.1178], ["N", 0.3333, 0.5, 0.1178], ["N", 0.5, 0.8333, 0.1178], ["N", 0.5, 0.3333, 0.1178], ["N", 0.6667, 0.6667, 0.1178], ["N", 0.8333, 1.0, 0.1178], ["N", 0.6667, 0.1667, 0.1178], ["N", 0.8333, 0.5, 0.1178], ["N", 0.0, 0.8333, 0.1178], ["N", 1.0, 0.3333, 0.1178], ["Ga", 0.1667, 0.6667, 0.1573], ["Ga", 0.3333, 1.0, 0.1573], ["Ga", 0.1667, 0.1667, 0.1573], ["Ga", 0.3333, 0.5, 0.1573], ["Ga", 0.5, 0.8333, 0.1573], ["Ga", 0.5, 0.3333, 0.1573], ["Ga", 0.6667, 0.6667, 0.1573], ["Ga", 0.8333, 1.0, 0.1573], ["Ga", 0.6667, 0.1667, 0.1573], ["Ga", 0.8333, 0.5, 0.1573], ["Ga", 0.0, 0.8333, 0.1573], ["Ga", 1.0, 0.3333, 0.1573], ["N", 0.0, 0.5, 0.1703], ["N", 0.1667, 0.8333, 0.1703], ["N", 0.0, 0.0, 0.1703], ["N", 0.1667, 0.3333, 0.1703], ["N", 0.3333, 0.6667, 0.1703], ["N", 0.3333, 0.1667, 0.1703], ["N", 0.5, 0.5, 0.1703], ["N", 0.6667, 0.8333, 0.1703], ["N", 0.5, 0.0, 0.1703], ["N", 0.6667, 0.3333, 0.1703], ["N", 0.8333, 0.6667, 0.1703], ["N", 0.8333, 0.1667, 0.1703], ["Ga", 0.0, 0.5, 0.2098], ["Ga", 0.1667, 0.8333, 0.2098], ["Ga", 0.0, 0.0, 0.2098], ["Ga", 0.1667, 0.3333, 0.2098], ["Ga", 0.3333, 0.6667, 0.2098], ["Ga", 0.3333, 0.1667, 0.2098], ["Ga", 0.5, 0.5, 0.2098], ["Ga", 0.6667, 0.8333, 0.2098], ["Ga", 0.5, 0.0, 0.2098], ["Ga", 0.6667, 0.3333, 0.2098], ["Ga", 0.8333, 0.6667, 0.2098], ["Ga", 0.8333, 0.1667, 0.2098], ["N", 0.1667, 0.6667, 0.2227], ["N", 0.3333, 1.0, 0.2227], ["N", 0.1667, 0.1667, 0.2227], ["N", 0.3333, 0.5, 0.2227], ["N", 0.5, 0.8333, 0.2227], ["N", 0.5, 0.3333, 0.2227], ["N", 0.6667, 0.6667, 0.2227], ["N", 0.8333, 1.0, 0.2227], ["N", 0.6667, 0.1667, 0.2227], ["N", 0.8333, 0.5, 0.2227], ["N", 0.0, 0.8333, 0.2227], ["N", 1.0, 0.3333, 0.2227], ["H", 0.3333, 1.0, 0.2433], ["H", 0.1667, 0.1667, 0.2433], ["H", 0.3333, 0.5, 0.2433], ["H", 0.5, 0.8333, 0.2433], ["H", 0.6667, 0.6667, 0.2433], ["H", 0.6667, 0.1667, 0.2433], ["H", 0.8333, 0.5, 0.2433], ["H", 0.0, 0.8333, 0.2433], ["H", 1.0, 0.3333, 0.2433], ["O", 0.2457, 0.7399, 0.7686], ["O", 0.0903, 0.9966, 0.7708], ["La", 0.2537, 0.7051, 0.8151], ["La", 0.6646, 0.9217, 0.6279], ["O", 0.2335, 0.1113, 0.9106], ["La", 0.433, 0.15, 0.9349], ["O", 0.2324, 0.5039, 0.8411], ["O", 0.8396, 0.8209, 0.8097], ["O", 0.4182, 0.7271, 0.7037], ["O", 0.1836, 0.2622, 0.8046], ["O", 0.2303, 0.4695, 0.7444], ["La", 0.6439, 0.6394, 0.6921], ["O", 0.5988, 0.2811, 0.902], ["O", 0.7828, 0.1372, 0.6023], ["La", 0.8287, 0.3299, 0.6913], ["O", 0.3319, 0.1321, 0.838], ["O", 0.0019, 0.5134, 0.6045], ["O", 0.9531, 0.2664, 0.7756], ["O", 0.4378, 0.1139, 0.6614], ["O", 0.4587, 0.8931, 0.8305], ["La", 0.0434, 0.5122, 0.7581], ["La", 0.3583, 0.6151, 0.8796], ["O", 0.8955, 0.8324, 0.8948], ["La", 0.5758, 0.202, 0.6244], ["La", 0.8072, 0.3331, 0.9282], ["O", 0.0436, 0.1263, 0.8565], ["O", 0.4503, 0.6579, 0.7994], ["O", 0.4749, 0.9697, 0.6072], ["La", 0.2724, 0.2351, 0.8726], ["O", 0.8901, 0.8357, 0.7126], ["La", 0.4091, 0.4475, 0.8155], ["O", 0.4793, 0.9921, 0.96], ["O", 0.7877, 0.3704, 0.6432], ["O", 0.0152, 0.5094, 0.8061], ["O", 0.8272, 0.6006, 0.6748], ["La", 0.9094, 0.0271, 0.6873], ["La", 0.3023, 0.0063, 0.7585], ["O", 0.3683, 0.1889, 0.6054], ["O", 0.6524, 0.3065, 0.9614], ["La", 0.4499, 0.6934, 0.7518], ["La", 0.2248, 0.6907, 0.6246], ["O", 0.1143, 0.8172, 0.6044], ["La", 0.8127, 0.9905, 0.8752], ["Ca", 0.6482, 0.8701, 0.8111], ["O", 0.6757, 0.8042, 0.963], ["O", 0.1544, 0.2964, 0.6039], ["La", 0.86, 0.5917, 0.6295], ["La", 0.0862, 0.0027, 0.8179], ["La", 0.3988, 0.482, 0.9475], ["La", 0.8578, 0.6024, 0.8125], ["La", 0.0067, 0.3001, 0.8226], ["La", 0.8448, 0.7542, 0.939], ["La", 0.0392, 0.7438, 0.6993], ["La", 0.2444, 0.5049, 0.6954], ["La", 0.8331, 0.8007, 0.7582], ["O", 0.9735, 0.4406, 0.9622], ["La", 0.1311, 0.6491, 0.9419], ["N", 0.0053, 0.7247, 0.9703], ["La", 0.5389, 0.1171, 0.8272], ["N", 0.6688, 0.4936, 0.5936], ["O", 0.0311, 0.5242, 0.7088], ["O", 0.2781, 0.4152, 0.9084], ["O", 0.8165, 0.1348, 0.659], ["O", 0.162, 0.3379, 0.9636], ["O", 0.3999, 0.6519, 0.6047], ["O", 0.4148, 0.4368, 0.6763], ["O", 0.5327, 0.1077, 0.7811], ["O", 0.4682, 0.4727, 0.8614], ["Ca", 0.3892, 0.9077, 0.6858], ["O", 0.9892, 0.9906, 0.9629], ["O", 0.7664, 0.0963, 0.8338], ["O", 0.2713, 0.9554, 0.715], ["O", 0.2177, 0.7042, 0.8972], ["O", 0.8477, 0.5586, 0.8583], ["O", 0.6166, 0.5643, 0.9277], ["O", 0.5797, 0.8124, 0.8916], ["O", 0.3542, 0.2462, 0.9649], ["O", 0.913, 0.5811, 0.916], ["La", 0.6619, 0.504, 0.8863], ["O", 0.1372, 0.103, 0.6709], ["La", 0.3523, 0.438, 0.6295], ["La", 0.5995, 0.9069, 0.9336], ["N", 0.8199, 0.1034, 0.9168], ["O", 0.8693, 0.5975, 0.7633], ["O", 0.6107, 0.4354, 0.8023], ["O", 0.7126, 0.8334, 0.6654], ["La", 0.6038, 0.4035, 0.7551], ["Ca", 0.3419, 0.1963, 0.6959], ["Ca", 0.151, 0.2405, 0.7597], ["O", 0.679, 0.9012, 0.7651], ["O", 0.6893, 0.2829, 0.7272], ["O", 0.0946, 0.7968, 0.831], ["N", 0.1896, 0.4827, 0.6488], ["La", 0.0657, 0.1648, 0.9329], ["O", 0.8906, 0.1809, 0.717], ["La", 0.207, 0.0045, 0.6373], ["O", 0.3457, 0.6616, 0.9607], ["La", 0.7414, 0.1316, 0.7555], ["La", 0.9722, 0.3062, 0.6278], ["La", 0.0393, 0.7424, 0.8777], ["N", 0.1805, 0.8023, 0.6609], ["N", 0.61, 0.6111, 0.7393], ["O", 0.7553, 0.8377, 0.5993], ["O", 0.3584, 0.2341, 0.7428]]}, "structure_after_r2scan": {"lattice_angstrom": [[9.567, 5.524, 0.0], [-9.567, 5.524, 0.0], [0.0, 0.0, 49.521]], "sites_fractional": [["Ga", 0.0066, 0.5081, 0.5667], ["Ga", 0.1579, 0.8346, 0.5674], ["Ga", 0.9742, 0.9818, 0.5666], ["Ga", 0.1632, 0.3242, 0.5681], ["Ga", 0.3531, 0.6655, 0.5685], ["Ga", 0.3331, 0.1661, 0.5679], ["Ga", 0.5183, 0.4979, 0.5671], ["Ga", 0.6857, 0.8401, 0.5634], ["Ga", 0.4966, 0.9981, 0.5691], ["Ga", 0.6682, 0.3546, 0.5649], ["Ga", 0.8149, 0.6515, 0.5655], ["Ga", 0.8283, 0.1712, 0.5644], ["N", 0.181, 0.6733, 0.5559], ["N", 0.3303, 0.9972, 0.5548], ["N", 0.1565, 0.1523, 0.5559], ["N", 0.3389, 0.492, 0.5558], ["N", 0.5113, 0.8387, 0.555], ["N", 0.4924, 0.327, 0.5515], ["N", 0.6631, 0.6681, 0.5508], ["N", 0.8347, 0.0127, 0.55], ["N", 0.6585, 0.1741, 0.5549], ["N", 0.8428, 0.5029, 0.5513], ["N", 0.9871, 0.823, 0.5536], ["N", 0.0033, 0.3382, 0.5544], ["Ga", 0.1693, 0.6681, 0.5154], ["Ga", 0.3334, 0.0002, 0.5152], ["Ga", 0.1652, 0.1643, 0.5154], ["Ga", 0.3345, 0.4985, 0.5154], ["Ga", 0.5014, 0.8345, 0.5149], ["Ga", 0.4984, 0.3323, 0.5133], ["Ga", 0.6659, 0.6663, 0.5126], ["Ga", 0.8343, 0.0018, 0.5122], ["Ga", 0.6643, 0.1675, 0.5149], ["Ga", 0.835, 0.5003, 0.513], ["Ga", 0.9983, 0.8319, 0.5143], ["Ga", 0.0009, 0.3344, 0.5147], ["N", 0.0, 0.5, 0.5012], ["N", 0.1667, 0.8333, 0.5012], ["N", 0.0, 0.0, 0.5012], ["N", 0.1667, 0.3333, 0.5012], ["N", 0.3333, 0.6667, 0.5012], ["N", 0.3333, 0.1667, 0.5012], ["N", 0.5, 0.5, 0.5012], ["N", 0.6667, 0.8333, 0.5012], ["N", 0.5, 0.0, 0.5012], ["N", 0.6667, 0.3333, 0.5012], ["N", 0.8333, 0.6667, 0.5012], ["N", 0.8333, 0.1667, 0.5012], ["Ga", 0.0, 0.5, 0.4617], ["Ga", 0.1667, 0.8333, 0.4617], ["Ga", 0.0, 0.0, 0.4617], ["Ga", 0.1667, 0.3333, 0.4617], ["Ga", 0.3333, 0.6667, 0.4617], ["Ga", 0.3333, 0.1667, 0.4617], ["Ga", 0.5, 0.5, 0.4617], ["Ga", 0.6667, 0.8333, 0.4617], ["Ga", 0.5, 0.0, 0.4617], ["Ga", 0.6667, 0.3333, 0.4617], ["Ga", 0.8333, 0.6667, 0.4617], ["Ga", 0.8333, 0.1667, 0.4617], ["N", 0.1667, 0.6667, 0.4488], ["N", 0.3333, 1.0, 0.4488], ["N", 0.1667, 0.1667, 0.4488], ["N", 0.3333, 0.5, 0.4488], ["N", 0.5, 0.8333, 0.4488], ["N", 0.5, 0.3333, 0.4488], ["N", 0.6667, 0.6667, 0.4488], ["N", 0.8333, 1.0, 0.4488], ["N", 0.6667, 0.1667, 0.4488], ["N", 0.8333, 0.5, 0.4488], ["N", 0.0, 0.8333, 0.4488], ["N", 1.0, 0.3333, 0.4488], ["Ga", 0.1667, 0.6667, 0.4092], ["Ga", 0.3333, 1.0, 0.4092], ["Ga", 0.1667, 0.1667, 0.4092], ["Ga", 0.3333, 0.5, 0.4092], ["Ga", 0.5, 0.8333, 0.4092], ["Ga", 0.5, 0.3333, 0.4092], ["Ga", 0.6667, 0.6667, 0.4092], ["Ga", 0.8333, 1.0, 0.4092], ["Ga", 0.6667, 0.1667, 0.4092], ["Ga", 0.8333, 0.5, 0.4092], ["Ga", 0.0, 0.8333, 0.4092], ["Ga", 1.0, 0.3333, 0.4092], ["N", 0.0, 0.5, 0.3963], ["N", 0.1667, 0.8333, 0.3963], ["N", 0.0, 0.0, 0.3963], ["N", 0.1667, 0.3333, 0.3963], ["N", 0.3333, 0.6667, 0.3963], ["N", 0.3333, 0.1667, 0.3963], ["N", 0.5, 0.5, 0.3963], ["N", 0.6667, 0.8333, 0.3963], ["N", 0.5, 0.0, 0.3963], ["N", 0.6667, 0.3333, 0.3963], ["N", 0.8333, 0.6667, 0.3963], ["N", 0.8333, 0.1667, 0.3963], ["Ga", 0.0, 0.5, 0.3568], ["Ga", 0.1667, 0.8333, 0.3568], ["Ga", 0.0, 0.0, 0.3568], ["Ga", 0.1667, 0.3333, 0.3568], ["Ga", 0.3333, 0.6667, 0.3568], ["Ga", 0.3333, 0.1667, 0.3568], ["Ga", 0.5, 0.5, 0.3568], ["Ga", 0.6667, 0.8333, 0.3568], ["Ga", 0.5, 0.0, 0.3568], ["Ga", 0.6667, 0.3333, 0.3568], ["Ga", 0.8333, 0.6667, 0.3568], ["Ga", 0.8333, 0.1667, 0.3568], ["N", 0.1667, 0.6667, 0.3439], ["N", 0.3333, 1.0, 0.3439], ["N", 0.1667, 0.1667, 0.3439], ["N", 0.3333, 0.5, 0.3439], ["N", 0.5, 0.8333, 0.3439], ["N", 0.5, 0.3333, 0.3439], ["N", 0.6667, 0.6667, 0.3439], ["N", 0.8333, 1.0, 0.3439], ["N", 0.6667, 0.1667, 0.3439], ["N", 0.8333, 0.5, 0.3439], ["N", 0.0, 0.8333, 0.3439], ["N", 1.0, 0.3333, 0.3439], ["H", 0.3333, 1.0, 0.3233], ["H", 0.1667, 0.1667, 0.3233], ["H", 0.3333, 0.5, 0.3233], ["H", 0.5, 0.8333, 0.3233], ["H", 0.6667, 0.6667, 0.3233], ["H", 0.6667, 0.1667, 0.3233], ["H", 0.8333, 0.5, 0.3233], ["H", 0.0, 0.8333, 0.3233], ["H", 1.0, 0.3333, 0.3233], ["Ga", 0.9969, 0.4961, 0.9976], ["Ga", 0.1459, 0.8265, 0.9993], ["Ga", 0.9997, 0.0006, 1.0], ["Ga", 0.1601, 0.3267, 0.9989], ["Ga", 0.3352, 0.6688, 0.998], ["Ga", 0.3324, 0.176, 0.9994], ["Ga", 0.5067, 0.4985, 0.008], ["Ga", 0.6679, 0.832, 0.9994], ["Ga", 0.4899, 0.9957, 0.997], ["Ga", 0.6671, 0.332, 0.9977], ["Ga", 0.8623, 0.6742, 0.0006], ["Ga", 0.8314, 0.1665, 0.0062], ["N", 0.1668, 0.6642, 0.0118], ["N", 0.3247, 0.9991, 0.0105], ["N", 0.1648, 0.1673, 0.0135], ["N", 0.3354, 0.4988, 0.0117], ["N", 0.5003, 0.8343, 0.0119], ["N", 0.5052, 0.3314, 0.0145], ["N", 0.6778, 0.6672, 0.0119], ["N", 0.8314, 0.9997, 0.0134], ["N", 0.6603, 0.1617, 0.012], ["N", 0.8325, 0.4946, 0.0127], ["N", 0.9999, 0.8444, 0.0172], ["N", 0.9992, 0.333, 0.0136], ["Ga", 0.1664, 0.6664, 0.0513], ["Ga", 0.331, 0.9991, 0.0509], ["Ga", 0.1661, 0.1661, 0.0522], ["Ga", 0.3312, 0.5001, 0.0523], ["Ga", 0.4995, 0.8339, 0.0514], ["Ga", 0.5007, 0.3307, 0.0535], ["Ga", 0.6713, 0.6693, 0.0525], ["Ga", 0.834, 0.9989, 0.0529], ["Ga", 0.6637, 0.1657, 0.0522], ["Ga", 0.8332, 0.4988, 0.0519], ["Ga", 0.0008, 0.8351, 0.0544], ["Ga", 0.0014, 0.3353, 0.0528], ["N", 0.0, 0.5, 0.0654], ["N", 0.1667, 0.8333, 0.0654], ["N", 0.0, 0.0, 0.0654], ["N", 0.1667, 0.3333, 0.0654], ["N", 0.3333, 0.6667, 0.0654], ["N", 0.3333, 0.1667, 0.0654], ["N", 0.5, 0.5, 0.0654], ["N", 0.6667, 0.8333, 0.0654], ["N", 0.5, 0.0, 0.0654], ["N", 0.6667, 0.3333, 0.0654], ["N", 0.8333, 0.6667, 0.0654], ["N", 0.8333, 0.1667, 0.0654], ["Ga", 0.0, 0.5, 0.1049], ["Ga", 0.1667, 0.8333, 0.1049], ["Ga", 0.0, 0.0, 0.1049], ["Ga", 0.1667, 0.3333, 0.1049], ["Ga", 0.3333, 0.6667, 0.1049], ["Ga", 0.3333, 0.1667, 0.1049], ["Ga", 0.5, 0.5, 0.1049], ["Ga", 0.6667, 0.8333, 0.1049], ["Ga", 0.5, 0.0, 0.1049], ["Ga", 0.6667, 0.3333, 0.1049], ["Ga", 0.8333, 0.6667, 0.1049], ["Ga", 0.8333, 0.1667, 0.1049], ["N", 0.1667, 0.6667, 0.1178], ["N", 0.3333, 1.0, 0.1178], ["N", 0.1667, 0.1667, 0.1178], ["N", 0.3333, 0.5, 0.1178], ["N", 0.5, 0.8333, 0.1178], ["N", 0.5, 0.3333, 0.1178], ["N", 0.6667, 0.6667, 0.1178], ["N", 0.8333, 1.0, 0.1178], ["N", 0.6667, 0.1667, 0.1178], ["N", 0.8333, 0.5, 0.1178], ["N", 0.0, 0.8333, 0.1178], ["N", 1.0, 0.3333, 0.1178], ["Ga", 0.1667, 0.6667, 0.1573], ["Ga", 0.3333, 1.0, 0.1573], ["Ga", 0.1667, 0.1667, 0.1573], ["Ga", 0.3333, 0.5, 0.1573], ["Ga", 0.5, 0.8333, 0.1573], ["Ga", 0.5, 0.3333, 0.1573], ["Ga", 0.6667, 0.6667, 0.1573], ["Ga", 0.8333, 1.0, 0.1573], ["Ga", 0.6667, 0.1667, 0.1573], ["Ga", 0.8333, 0.5, 0.1573], ["Ga", 0.0, 0.8333, 0.1573], ["Ga", 1.0, 0.3333, 0.1573], ["N", 0.0, 0.5, 0.1703], ["N", 0.1667, 0.8333, 0.1703], ["N", 0.0, 0.0, 0.1703], ["N", 0.1667, 0.3333, 0.1703], ["N", 0.3333, 0.6667, 0.1703], ["N", 0.3333, 0.1667, 0.1703], ["N", 0.5, 0.5, 0.1703], ["N", 0.6667, 0.8333, 0.1703], ["N", 0.5, 0.0, 0.1703], ["N", 0.6667, 0.3333, 0.1703], ["N", 0.8333, 0.6667, 0.1703], ["N", 0.8333, 0.1667, 0.1703], ["Ga", 0.0, 0.5, 0.2098], ["Ga", 0.1667, 0.8333, 0.2098], ["Ga", 0.0, 0.0, 0.2098], ["Ga", 0.1667, 0.3333, 0.2098], ["Ga", 0.3333, 0.6667, 0.2098], ["Ga", 0.3333, 0.1667, 0.2098], ["Ga", 0.5, 0.5, 0.2098], ["Ga", 0.6667, 0.8333, 0.2098], ["Ga", 0.5, 0.0, 0.2098], ["Ga", 0.6667, 0.3333, 0.2098], ["Ga", 0.8333, 0.6667, 0.2098], ["Ga", 0.8333, 0.1667, 0.2098], ["N", 0.1667, 0.6667, 0.2227], ["N", 0.3333, 1.0, 0.2227], ["N", 0.1667, 0.1667, 0.2227], ["N", 0.3333, 0.5, 0.2227], ["N", 0.5, 0.8333, 0.2227], ["N", 0.5, 0.3333, 0.2227], ["N", 0.6667, 0.6667, 0.2227], ["N", 0.8333, 1.0, 0.2227], ["N", 0.6667, 0.1667, 0.2227], ["N", 0.8333, 0.5, 0.2227], ["N", 0.0, 0.8333, 0.2227], ["N", 1.0, 0.3333, 0.2227], ["H", 0.3333, 1.0, 0.2433], ["H", 0.1667, 0.1667, 0.2433], ["H", 0.3333, 0.5, 0.2433], ["H", 0.5, 0.8333, 0.2433], ["H", 0.6667, 0.6667, 0.2433], ["H", 0.6667, 0.1667, 0.2433], ["H", 0.8333, 0.5, 0.2433], ["H", 0.0, 0.8333, 0.2433], ["H", 1.0, 0.3333, 0.2433], ["O", 0.2487, 0.7891, 0.7694], ["O", 0.0924, 0.0423, 0.7699], ["La", 0.2613, 0.7591, 0.8158], ["La", 0.6814, 0.9384, 0.6251], ["O", 0.2503, 0.1493, 0.9096], ["La", 0.4385, 0.1629, 0.9336], ["O", 0.2368, 0.5504, 0.8412], ["O", 0.8417, 0.8717, 0.8092], ["O", 0.4273, 0.7664, 0.7023], ["O", 0.1866, 0.3111, 0.8042], ["O", 0.2334, 0.5163, 0.7448], ["La", 0.6446, 0.669, 0.693], ["O", 0.605, 0.3011, 0.9019], ["O", 0.8014, 0.1505, 0.6006], ["La", 0.8373, 0.3904, 0.6911], ["O", 0.3406, 0.1917, 0.8354], ["O", 0.0018, 0.5314, 0.6039], ["O", 0.9545, 0.3165, 0.7749], ["O", 0.4315, 0.1443, 0.6613], ["O", 0.4664, 0.9632, 0.8239], ["La", 0.0458, 0.5637, 0.759], ["La", 0.3559, 0.6452, 0.8799], ["O", 0.9238, 0.8981, 0.9029], ["La", 0.5756, 0.2134, 0.6258], ["La", 0.8133, 0.3513, 0.9272], ["O", 0.0385, 0.1605, 0.8562], ["O", 0.4571, 0.7075, 0.8003], ["O", 0.4886, 0.9826, 0.6071], ["La", 0.2673, 0.273, 0.8716], ["O", 0.8841, 0.8708, 0.7114], ["La", 0.4134, 0.4921, 0.8155], ["O", 0.4681, 0.9912, 0.9599], ["O", 0.7872, 0.3934, 0.6426], ["O", 0.0179, 0.5611, 0.8072], ["O", 0.8286, 0.6177, 0.6757], ["La", 0.9017, 0.0583, 0.6859], ["La", 0.3048, 0.0502, 0.7581], ["O", 0.3705, 0.1955, 0.6047], ["O", 0.6569, 0.3116, 0.9613], ["La", 0.4534, 0.7368, 0.7521], ["La", 0.2263, 0.7142, 0.6252], ["O", 0.1207, 0.8399, 0.6036], ["La", 0.8026, 0.037, 0.8725], ["Ca", 0.6483, 0.9237, 0.8094], ["O", 0.6768, 0.8207, 0.9633], ["O", 0.1487, 0.3071, 0.605], ["La", 0.8572, 0.6135, 0.6298], ["La", 0.0855, 0.0482, 0.8167], ["La", 0.3733, 0.4746, 0.9452], ["La", 0.8614, 0.6532, 0.8134], ["La", 0.01, 0.3505, 0.8217], ["La", 0.8369, 0.758, 0.9399], ["La", 0.0444, 0.789, 0.699], ["La", 0.2464, 0.5451, 0.6966], ["La", 0.8315, 0.8421, 0.7578], ["O", 0.9809, 0.4552, 0.9614], ["La", 0.1339, 0.6693, 0.9411], ["N", 0.0042, 0.73, 0.971], ["La", 0.5485, 0.1906, 0.8234], ["N", 0.6707, 0.501, 0.5932], ["O", 0.0411, 0.5768, 0.7096], ["O", 0.2559, 0.439, 0.9067], ["O", 0.7836, 0.1314, 0.655], ["O", 0.1457, 0.3167, 0.9627], ["O", 0.4, 0.6645, 0.6051], ["O", 0.4138, 0.4668, 0.6772], ["O", 0.5462, 0.1837, 0.7767], ["O", 0.4638, 0.5066, 0.8619], ["Ca", 0.3931, 0.945, 0.6856], ["O", 0.9846, 0.9892, 0.9636], ["O", 0.7742, 0.1586, 0.8344], ["O", 0.2751, 0.9961, 0.7144], ["O", 0.22, 0.746, 0.8979], ["O", 0.8449, 0.6255, 0.8597], ["O", 0.5977, 0.5825, 0.9258], ["O", 0.5797, 0.8491, 0.8887], ["O", 0.363, 0.2544, 0.9656], ["O", 0.9124, 0.6075, 0.9156], ["La", 0.654, 0.5191, 0.8858], ["O", 0.1283, 0.1282, 0.67], ["La", 0.3423, 0.4541, 0.6318], ["La", 0.5999, 0.9183, 0.9326], ["N", 0.8104, 0.126, 0.9166], ["O", 0.8699, 0.6446, 0.7646], ["O", 0.615, 0.4667, 0.805], ["O", 0.7313, 0.8485, 0.6608], ["La", 0.6036, 0.4386, 0.7566], ["Ca", 0.3369, 0.2298, 0.6956], ["Ca", 0.1559, 0.2879, 0.7594], ["O", 0.6796, 0.95, 0.7639], ["O", 0.7035, 0.3435, 0.727], ["O", 0.0981, 0.8473, 0.8329], ["N", 0.1813, 0.5044, 0.6496], ["La", 0.0439, 0.1428, 0.9298], ["O", 0.8878, 0.2239, 0.7136], ["La", 0.2017, 0.0293, 0.6366], ["O", 0.3359, 0.6594, 0.9608], ["La", 0.7481, 0.1813, 0.7533], ["La", 0.9674, 0.3259, 0.6283], ["La", 0.0444, 0.794, 0.8793], ["N", 0.1839, 0.8335, 0.6604], ["N", 0.6088, 0.6509, 0.74], ["O", 0.8175, 0.8743, 0.5939], ["O", 0.3574, 0.2753, 0.7422]]}, "definitions": "The barrier for holes is the channel's valence edge less the insulator's, and that for electrons is the insulator's conduction edge less the channel's. By our own rule, the glass's valence edge passes over one filled level for every 20 anions, which in oxides usually puts it 0.2 to 0.7 eV under the highest, and with nitrogen can put it further. Its conduction edge passes over up to as many empty levels that are spread over fewer than ten atoms.", "run_times": ["r²SCAN and HSE06 on the channel's crystal (4 atoms): 11 s on 16 vCPUs (Intel Xeon).", "melt, quench and vibrations of the glass with PET-MAD, 6 runs (93 atoms): 1,504 to 1,628 s each on 4 vCPUs (AMD EPYC).", "r²SCAN relaxation of the glass in the DFT code, 6 runs (93 atoms): 312 to 1,517 s each on 16 vCPUs (Intel Xeon).", "levels of the glass in the DFT code, once with HSE06 and twice with dielectric-dependent PBE0, 6 runs (93 atoms): 301 to 491 s each on 16 vCPUs (AMD EPYC, Intel Xeon).", "melt and quench of the insulator on the channel with PET-MAD, 10 runs (272 atoms): 555 to 3,339 s each on 16 vCPUs (AMD EPYC, Intel Xeon).", "r²SCAN relaxation of the stack in the DFT code, 10 runs (362 atoms): 483 to 1,519 s each on 16 vCPUs (AMD EPYC, Intel Xeon)."]}